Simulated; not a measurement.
{"material": "amorphous Si₀.₈Zr₀.₂O₂ on 4H-SiC", "family": "amorphous insulators on GaN and silicon carbide", "design": {"channel": "4H-SiC", "host": "Si", "guest": "Zr", "share": 0.2, "nitrogen": 0}, "what": "one cell of amorphous Si₀.₈Zr₀.₂O₂", "formula": "Zr7O70Si28", "method": "Quenched from the melt with the learned potential PET-MAD, which also gave the vibrations, and relaxed with its cell in r²SCAN (our DFT code). The gap with vibrations is from one snapshot, so its difference from the gap at rest is noisy. A gap is at Γ. It passes over one filled level for every 20 anions, and up to as many empty ones that are spread over fewer than ten atoms. The optical permittivity is from r²SCAN in VASP.", "check_against_measurements": {"summary": "Barriers for holes were compared with 18 photoemission values from three groups, mostly of simple oxides on GaN. A change of insulator within one group's values was 0.63 eV off, against 1.03 eV for predicting no change, but among the metal oxides alone it was hardly better than predicting no change. Barriers for electrons failed the same check (1.6 eV off, no better than no change), and oxynitrides, the interface's own dipole and the other properties are unchecked.", "properties": {"barrier for holes": {"bar": "missed, with an error in a change of 0.63 eV, where 0.5 was allowed and predicting no change gives 1.03", "least_change_taken_as_resolved": "0.65 eV"}}, "failed": {"barrier for electrons": "an error in a change of 1.63 eV, against a bar of 0.50 and 1.60 for predicting no change"}}, "known_limit": "Against 12 measured cases on GaN and SiC, ten of this method's conduction edges were within about 0.8 eV, as often high as low. MgO's was about 3 eV too low, and that of an oxide of Al and Ti 1.5 eV too high. So a change in the barrier for electrons between insulators was no better than predicting none.", "caveats": ["By our own rule, a cell is partly crystallised if its cations' strongest Bragg peak is over half a perfect crystal's. Glassy ones have 0.15 to 0.4 of it, and some lie between.", "The hybrid's gaps of these glasses can miss those of real films by about 2 eV either way. Silica's is 9.9 eV against a measured 8.9 (Afanas'ev and Stesmans, 2000), and MgO's barriers on GaN are 2.3 eV for holes and 0.1 for electrons, against a measured 1.2 and 2.8 (Supardan and colleagues, 2019)."], "quench_ps": 13.8, "partly_crystallised": false, "density_g_cm3": 2.504, "optical_permittivity_zz": 2.303, "gap_ev": {"r2scan": 5.856, "hse06": 6.878, "dielectric_dependent_pbe0": 9.574, "dielectric_dependent_pbe0_with_vibrations": 9.134}, "cations": {"Si": {"anions_around": 4.0, "median_bond_angstrom": 1.626}, "Zr": {"anions_around": 5.571, "median_bond_angstrom": 2.037}}, "largest_force_left_ev_angstrom": 0.03, "structure_from_learned_potential": {"lattice_angstrom": [[11.835, 0.0, 0.0], [0.0, 11.835, 0.0], [0.0, 0.0, 11.835]], "sites_fractional": [["Si", 0.9449, 0.7312, 0.78], ["O", 0.0697, 0.3595, 0.6975], ["O", 0.4324, 0.1735, 0.8451], ["Si", 0.3236, 0.7962, 0.4282], ["O", 0.5185, 0.992, 0.4276], ["O", 0.2901, 0.3026, 0.9824], ["O", 0.0936, 0.7546, 0.5752], ["O", 0.9682, 0.2983, 0.8786], ["O", 0.3457, 0.0048, 0.231], ["O", 0.0484, 0.7883, 0.851], ["O", 0.0986, 0.9635, 0.9757], ["O", 0.3341, 0.7184, 0.5357], ["O", 0.7263, 0.2762, 0.1277], ["O", 0.3459, 0.1399, 0.4255], ["Zr", 0.2343, 0.1224, 0.3033], ["Si", 0.4051, 0.0351, 0.4914], ["Zr", 0.264, 0.9463, 0.0804], ["O", 0.9411, 0.3562, 0.5], ["Si", 0.9196, 0.8302, 0.3197], ["Si", 0.9768, 0.0472, 0.4264], ["O", 0.9083, 0.8159, 0.6762], ["Si", 0.9446, 0.3569, 0.7535], ["Si", 0.0968, 0.6246, 0.6227], ["O", 0.7338, 0.2853, 0.5271], ["O", 0.1693, 0.951, 0.7514], ["O", 0.6384, 0.5092, 0.574], ["O", 0.138, 0.021, 0.1815], ["Si", 0.3572, 0.7073, 0.1089], ["O", 0.4796, 0.3617, 0.523], ["O", 0.104, 0.208, 0.0401], ["O", 0.2651, 0.8504, 0.9233], ["O", 0.0343, 0.8031, 0.2488], ["Si", 0.7518, 0.03, 0.9466], ["Si", 0.7366, 0.7671, 0.932], ["O", 0.4428, 0.7798, 0.3541], ["Zr", 0.4459, 0.7931, 0.8945], ["O", 0.5872, 0.1217, 0.235], ["O", 0.3158, 0.0852, 0.0112], ["O", 0.4023, 0.6255, 0.2094], ["Si", 0.1972, 0.2998, 0.0849], ["Si", 0.1747, 0.2932, 0.6333], ["O", 0.9214, 0.4144, 0.1643], ["Si", 0.9228, 0.1767, 0.8289], ["Si", 0.1396, 0.0838, 0.7417], ["Si", 0.4927, 0.6548, 0.3095], ["Zr", 0.5124, 0.9738, 0.2638], ["O", 0.0688, 0.4084, 0.3279], ["Si", 0.528, 0.0917, 0.9102], ["O", 0.8518, 0.451, 0.7342], ["O", 0.4078, 0.8373, 0.103], ["Zr", 0.7113, 0.3838, 0.6563], ["Si", 0.143, 0.8838, 0.8704], ["Si", 0.3451, 0.651, 0.6529], ["Si", 0.8439, 0.2696, 0.4519], ["O", 0.8143, 0.3086, 0.3256], ["O", 0.8152, 0.7736, 0.257], ["O", 0.7797, 0.8996, 0.9297], ["O", 0.8622, 0.2389, 0.7206], ["O", 0.4289, 0.5475, 0.627], ["O", 0.2189, 0.6013, 0.6785], ["O", 0.8373, 0.704, 0.8601], ["O", 0.9209, 0.186, 0.1749], ["O", 0.2968, 0.3154, 0.687], ["O", 0.6288, 0.8758, 0.198], ["O", 0.2204, 0.7401, 0.1347], ["O", 0.0002, 0.6196, 0.721], ["O", 0.1524, 0.1559, 0.6267], ["O", 0.6179, 0.6665, 0.2557], ["Si", 0.5097, 0.4955, 0.5287], ["O", 0.6589, 0.0831, 0.8607], ["O", 0.7264, 0.0567, 0.0774], ["O", 0.0681, 0.5396, 0.5182], ["O", 0.1371, 0.42, 0.109], ["O", 0.0896, 0.1083, 0.3858], ["O", 0.8848, 0.1403, 0.4613], ["O", 0.2465, 0.2543, 0.2034], ["O", 0.0039, 0.9634, 0.5336], ["O", 0.4851, 0.9634, 0.9126], ["O", 0.6119, 0.7554, 0.8815], ["O", 0.5471, 0.1666, 0.0257], ["O", 0.7316, 0.7234, 0.0627], ["O", 0.1672, 0.3399, 0.5052], ["O", 0.9193, 0.9679, 0.3268], ["Si", 0.3118, 0.1837, 0.9171], ["Si", 0.0601, 0.4141, 0.4632], ["O", 0.219, 0.7459, 0.352], ["O", 0.315, 0.9272, 0.4701], ["O", 0.4902, 0.5621, 0.4086], ["O", 0.8695, 0.1038, 0.9323], ["Si", 0.1377, 0.7149, 0.2443], ["O", 0.0754, 0.5943, 0.2249], ["Si", 0.6972, 0.7596, 0.1906], ["Si", 0.0471, 0.4609, 0.204], ["Zr", 0.016, 0.0827, 0.0851], ["Si", 0.9805, 0.8312, 0.5599], ["O", 0.2113, 0.1559, 0.8316], ["O", 0.3888, 0.6595, 0.9876], ["O", 0.918, 0.7816, 0.4479], ["O", 0.5848, 0.3087, 0.7299], ["Si", 0.6469, 0.1624, 0.1209], ["O", 0.0089, 0.0866, 0.7786], ["O", 0.4344, 0.0865, 0.614], ["Zr", 0.4487, 0.2543, 0.6491], ["Si", 0.847, 0.2991, 0.1944], ["O", 0.3922, 0.7337, 0.7491]]}, "structure_after_r2scan": {"lattice_angstrom": [[11.732, -0.451, 0.166], [-0.451, 11.76, -0.433], [0.166, -0.433, 12.267]], "sites_fractional": [["Si", 0.9381, 0.7279, 0.769], ["O", 0.0515, 0.3663, 0.6981], ["O", 0.4636, 0.1754, 0.8678], ["Si", 0.3227, 0.7956, 0.4244], ["O", 0.5087, 0.9999, 0.4202], ["O", 0.3288, 0.3115, 0.0087], ["O", 0.0867, 0.7577, 0.5702], ["O", 0.9449, 0.327, 0.8845], ["O", 0.3447, 0.0127, 0.2294], ["O", 0.0487, 0.7888, 0.8325], ["O", 0.1005, 0.9461, 0.985], ["O", 0.3441, 0.7414, 0.5354], ["O", 0.7415, 0.2606, 0.1359], ["O", 0.3456, 0.1507, 0.4335], ["Zr", 0.2369, 0.1276, 0.3038], ["Si", 0.3951, 0.0388, 0.4847], ["Zr", 0.2668, 0.9509, 0.0791], ["O", 0.9249, 0.3698, 0.4947], ["Si", 0.9148, 0.8204, 0.3292], ["Si", 0.977, 0.0403, 0.4393], ["O", 0.9002, 0.8074, 0.6735], ["Si", 0.9238, 0.3444, 0.7523], ["Si", 0.0949, 0.6314, 0.6159], ["O", 0.7237, 0.2705, 0.5222], ["O", 0.1747, 0.9705, 0.7732], ["O", 0.6308, 0.5179, 0.5359], ["O", 0.1431, 0.0373, 0.1711], ["Si", 0.3482, 0.7095, 0.107], ["O", 0.4601, 0.3704, 0.4777], ["O", 0.1226, 0.2306, 0.0438], ["O", 0.2658, 0.8464, 0.9196], ["O", 0.0389, 0.804, 0.269], ["Si", 0.7565, 0.0255, 0.9526], ["Si", 0.7386, 0.7657, 0.9305], ["O", 0.4407, 0.7821, 0.3443], ["Zr", 0.4439, 0.7865, 0.892], ["O", 0.5918, 0.1121, 0.2427], ["O", 0.3104, 0.0884, 0.0054], ["O", 0.39, 0.626, 0.1953], ["Si", 0.226, 0.311, 0.1019], ["Si", 0.1502, 0.2943, 0.6345], ["O", 0.9405, 0.3907, 0.176], ["Si", 0.9329, 0.1889, 0.8548], ["Si", 0.1578, 0.1054, 0.7718], ["Si", 0.4838, 0.6558, 0.2903], ["Zr", 0.5084, 0.962, 0.2615], ["O", 0.082, 0.4015, 0.3335], ["Si", 0.5383, 0.0864, 0.9238], ["O", 0.8247, 0.4195, 0.7219], ["O", 0.408, 0.8415, 0.1108], ["Zr", 0.6871, 0.3984, 0.6235], ["Si", 0.1476, 0.8833, 0.8712], ["Si", 0.3487, 0.6641, 0.6384], ["Si", 0.8411, 0.258, 0.4539], ["O", 0.8222, 0.2731, 0.3277], ["O", 0.8162, 0.7594, 0.254], ["O", 0.7913, 0.8988, 0.9221], ["O", 0.8853, 0.2022, 0.7337], ["O", 0.4198, 0.5577, 0.5953], ["O", 0.2169, 0.6249, 0.6711], ["O", 0.8317, 0.6983, 0.8521], ["O", 0.9304, 0.1622, 0.1723], ["O", 0.2801, 0.3344, 0.6621], ["O", 0.6375, 0.8731, 0.2096], ["O", 0.2137, 0.741, 0.1426], ["O", 0.9891, 0.6155, 0.7046], ["O", 0.1322, 0.1577, 0.6574], ["O", 0.609, 0.661, 0.2326], ["Si", 0.499, 0.5048, 0.4958], ["O", 0.6684, 0.0759, 0.8732], ["O", 0.7191, 0.0385, 0.0789], ["O", 0.0835, 0.5362, 0.5148], ["O", 0.17, 0.4313, 0.1341], ["O", 0.0969, 0.0908, 0.3914], ["O", 0.8977, 0.1425, 0.4774], ["O", 0.2603, 0.2595, 0.2138], ["O", 0.9964, 0.9603, 0.5408], ["O", 0.4833, 0.9572, 0.922], ["O", 0.6095, 0.7498, 0.8906], ["O", 0.552, 0.1544, 0.0445], ["O", 0.7391, 0.733, 0.0575], ["O", 0.1359, 0.3151, 0.5065], ["O", 0.9068, 0.957, 0.3475], ["Si", 0.3416, 0.1951, 0.9298], ["Si", 0.0563, 0.4081, 0.4629], ["O", 0.2187, 0.7294, 0.3557], ["O", 0.3016, 0.929, 0.4541], ["O", 0.478, 0.5694, 0.3852], ["O", 0.8716, 0.1136, 0.9489], ["Si", 0.1341, 0.713, 0.2524], ["O", 0.0647, 0.5899, 0.2374], ["Si", 0.7008, 0.7583, 0.1851], ["Si", 0.0624, 0.4527, 0.2174], ["Zr", 0.035, 0.0914, 0.0652], ["Si", 0.9717, 0.8258, 0.559], ["O", 0.2573, 0.1875, 0.828], ["O", 0.3719, 0.6621, 0.9843], ["O", 0.9082, 0.7686, 0.4493], ["O", 0.5475, 0.3306, 0.6842], ["Si", 0.6517, 0.148, 0.1313], ["O", 0.0477, 0.1217, 0.8541], ["O", 0.4145, 0.0924, 0.6074], ["Zr", 0.4165, 0.2662, 0.5961], ["Si", 0.8613, 0.2741, 0.2016], ["O", 0.4075, 0.7356, 0.7406]]}, "run_times": ["r²SCAN and HSE06 on the channel's crystal in our DFT code (8 atoms): 8 s on 16 vCPUs (Intel Xeon).", "melt, quench and vibrations of the glass with PET-MAD, 6 runs (105 atoms): 2,096 to 2,919 s each on 4 vCPUs (AMD EPYC).", "r²SCAN relaxation of the glass in our DFT code, 6 runs (105 atoms): 147 to 298 s each on 16 vCPUs (AMD EPYC, Intel Xeon).", "levels of the glass in our DFT code, once with HSE06 and twice with dielectric-dependent PBE0, 6 runs (105 atoms): 172 to 448 s each on 16 vCPUs (AMD EPYC, Intel Xeon).", "melt and quench of the insulator on the channel with PET-MAD, 10 runs (285 atoms): 717 to 1,153 s each on 16 vCPUs (AMD EPYC, Intel Xeon).", "r²SCAN relaxation of the stack in our DFT code, 10 runs (381 atoms): 196 to 439 s each on 16 vCPUs (Intel Xeon)."]}